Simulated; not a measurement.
{"formula": "Y3Mg3Cu2Ag", "space_group": "P-62m", "property": "Bader charges", "method": {"name": "r²SCAN, with Bader's analysis of the density", "program": "our DFT code", "known_error": "In our tests on over 100 crystals, our DFT code's and VASP's mean charges of an element differed by 0.01 e in the median, and by about 0.3 e at most, in perchlorates, where our DFT code's match a calculation with all the electrons."}, "notes": ["A Bader charge is not an oxidation state: in a salt it's usually smaller, and in an alloy it also counts how the atoms share the space.", "Our own script averages the atoms' charges, and gives any maximum of the density on a bond between two like atoms of a non-metal or metalloid to those atoms.", "Electrons between the atoms, as in an electride, count as an atom's unless the density has a maximum there."], "structure": {"cell": {"a": 7.503, "c": 4.074}, "sites": [["Y", "3f", 0.4183, 0, 0], ["Mg", "3g", 0.7512, 0, 0.5], ["Cu", "2d", "1/3", "2/3", 0.5], ["Ag", "1a", 0, 0, 0]], "relaxed_in": "r²SCAN", "starting_structure": "a calculated one from the Open Quantum Materials Database"}, "values": {"mean_charges_e": {"Y": 1.5, "Mg": 1.22, "Cu": -2.54, "Ag": -3.08}, "mean_basin_volumes_Å3": {"Y": 18.6, "Mg": 9.3, "Cu": 35.9, "Ag": 43.1}}, "ground_state": {"method": "r²SCAN", "program": "our DFT code", "energy_above_hull_meV_per_atom": 9, "magnetic_order": "none"}, "run_times": {"this_property": ["Our DFT code, r²SCAN single point with Bader charges (9 atoms, 588 k-points): 37 s on 4 vCPUs (AMD EPYC)."]}}